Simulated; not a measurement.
{"step": "CHC* → C2* + H*", "face": "δ-Ni₂Si(100)", "about": "Part of a network of reactions for the thermal atomic layer deposition of Ni2Si on itself. The slab was cut from the crystal at rev-vdW-DF2's lattice (a = 5.016, b = 3.715, c = 7.040 Å), and is 6.9 Å thick, with its lowest 44% of atoms held and Ni outermost. In rev-vdW-DF2 it had the lowest surface energy, by only 1 to 3%, of 57 endings of 9 low-index faces that aren't polar, each in its smallest cell, at chemical potentials midway between those of the film's equilibria with its two neighbouring solids. In rev-vdW-DF2's tests of this slab with Cl, CO and an adatom, a finer k-mesh than the energies' moved an energy of adsorption by up to 0.007 eV (0.5%), a wider cell (where the site was the same) by 0.009 eV (0.7%), and more held layers by 0.07 eV (5.0%), where the percentages are of those energies' mean size. The film is taken to be this form of the crystal, though it may grow in another, or be amorphous.", "method": "Plane-wave PAW DFT in our DFT code. rev-vdW-DF2 made the structures and vibrations, from starts that learned potentials proposed, and r²SCAN+rVV10, optB88-vdW and RPBE are single points on those structures. optB88-vdW is close kin to rev-vdW-DF2, so their agreement shows little, and RPBE has no dispersion, so it binds large fragments too weakly. A star marks what is adsorbed. Each fragment is alone in its cell on a clean face, where a film that grows is crowded and rough. Energies are electronic, with no zero-point energy unless they say so. The slab is Ni48Si24, with its lowest 32 atoms held, in a cell of 1.05 nm² by 22.5 Å, with a dipole correction. Its k-mesh is 2×2 shifted for structures and 3×3 for energies, which are extrapolated from a Gaussian smearing of 0.2 eV. Each energy had a search for lower electronic states. rev-vdW-DF2's also tested for a magnet, and the other methods have spin only where it found one. Wavenumbers are with the slab held still, so by the reduced mass the stretch of a bond to one of its atoms is too low, by up to about half where that atom is much the lighter. Reactants and products are each at their lowest found, and apart, from runs that aren't among those timed here. Atoms count as bonded within 1.22 times the sum of their covalent radii plus 0.1 Å, and hollows of different stacking aren't told apart.", "search": "The learned potential PET-MAD began 18 scans and 40 guesses with the bonds half made, and refined the lowest, which it also tried at 24 other places. Another learned potential climbed from 32 copies of the lowest tops. DFT tried 2 of the lowest paths, and a lower one may exist. Moves between sites and conformers are taken to be faster than the step. One calculator jumped between all these structures, which is the likely cause of any warning on its trajectory's energy.", "known_errors": ["Against 15 barriers of small molecules on Ru, Rh, Ir and NiAl, derived from measurements (three are those of functionals that match molecular beams, one of them RPBE), the mean absolute error was 0.41 eV (46% of the mean size) in rev-vdW-DF2, 0.50 (55%) in r²SCAN+rVV10, 0.35 (39%) in optB88-vdW and 0.16 (18%) in RPBE. On average rev-vdW-DF2 put the 7 from the gas 0.56 eV (77%) too low, the 5 splittings on the surface 0.29 eV (31%) too low and the 3 recombinations 0.28 eV (22%) too high. In rev-vdW-DF2, 29 differences between them of over 0.2 eV (0.87 on average) were 58% off, and 86% had the right sign. So rev-vdW-DF2 missed our pass mark (0.2 eV and 25%, with differences under 50% off and 85% right in sign). RPBE met it. Trends between faces are barely tested. No measured case had a halogen, a precursor or a large ligand, or was on Mo or a silicide.", "A random 162 steps were searched again on PET-MAD alone, about three times as hard and from another seed. In rev-vdW-DF2 its top was over 0.1 eV lower (about 14% of a typical barrier) in 24, and that much higher in 11. Only 10 of the lower ones were converged saddles that lead to the products, and those were at most 0.5 eV lower.", "As a test of the program alone, VASP made r²SCAN+rVV10 single points on the same structures for 1099 steps of smaller fragments without spin. Its barriers differed from our DFT code's by a mean 0.004 eV (0.6% of their mean size), and by at most 0.03."], "outcome": "The top is a saddle that was converged on DFT's forces, with a negative curvature along its mode. DFT relaxations from its two sides gave the structures before and after it. Those could stop at 0.05 eV/Å, so either may be a shelf and no true minimum.", "top_above_the_reactants_eV": {"rev-vdW-DF2": 0.85, "r²SCAN+rVV10": 0.81, "optB88-vdW": 0.99, "RPBE": 0.97, "range": "0.18 eV, 20% of their mean size (0.18 eV without RPBE)"}, "reaction_energy_eV": {"rev-vdW-DF2": 0.34, "r²SCAN+rVV10": 0.3, "optB88-vdW": 0.47, "RPBE": 0.39, "range": "0.17 eV, 45% of their mean size (0.17 eV without RPBE)", "signs": "agree"}, "rates": {"about": "By transition-state theory, at kT/h over the highest in free energy of the top and the two sides, with no tunnelling, diffusion or count of equivalent paths. Where two fragments meet, a constant is per site, and is to be multiplied by both coverages. The adsorbate's atoms vibrate harmonically on a rigid slab, with imaginary modes and those under 50 cm⁻¹ raised to that, which understates the entropy of what is loosely bound.", "°C": [200, 300, 400], "forward": {"rev-vdW-DF2_zero_point_change_to_the_top_eV": -0.12, "rev-vdW-DF2_prefactor_over_the_top_at_300_°C_per_s": "2.1e+12", "log10_rate_constant_per_s": {"rev-vdW-DF2": [4.5, 5.9, 6.9], "r²SCAN+rVV10": [4.9, 6.2, 7.1], "optB88-vdW": [3.0, 4.6, 5.8], "RPBE": [3.3, 4.9, 6.0], "range": [1.9, 1.6, 1.3], "range_without_RPBE": [1.9, 1.6, 1.3]}}, "backward": {"rev-vdW-DF2_zero_point_change_to_the_top_eV": -0.02, "rev-vdW-DF2_prefactor_over_the_top_at_300_°C_per_s": "6.9e+12", "log10_rate_constant_per_s": {"rev-vdW-DF2": [7.5, 8.5, 9.2], "r²SCAN+rVV10": [7.5, 8.4, 9.1], "optB88-vdW": [7.4, 8.4, 9.1], "RPBE": [6.8, 7.9, 8.7], "range": [0.7, 0.6, 0.5], "range_without_RPBE": [0.1, 0.1, 0.1]}}}, "in_rev-vdW-DF2": {"apart": {"CHC*": "C to 2 Ni; C to 1 Ni", "C2*": "C to 2 Ni and 1 Si (×2)", "H*": "H to 2 Ni"}, "along_the_path": {"before": {"eV_against_the_top_on_the_structures_mesh": -0.65, "parting_C2–H3_Å": 1.1, "bonded": "C to 2 Ni and 1 Si; C to 2 Ni"}, "top": {"eV_against_the_top_on_the_structures_mesh": 0.0, "parting_C2–H3_Å": 1.72, "bonded": "C to 2 Ni and 1 Si (×2); H to 1 Ni"}, "after": {"eV_against_the_top_on_the_structures_mesh": -0.42, "parting_C2–H3_Å": 2.95, "bonded": "C to 2 Ni and 1 Si (×2); H to 1 Ni and 1 Si"}}, "at_the_top": {"bonds_to_the_slab_Å": {"C1–Ni(s)": [1.91, 1.93], "C1–Si(s)": [2.06], "C2–Ni(s)": [1.87, 1.98], "C2–Si(s)": [2.09], "H3–Ni(s)": [1.5]}, "own_bonds_Å": {"C1–C2": 1.35}, "bader_charge_e": -1.19, "bader_charges_e": {"C1": -0.6, "C2": -0.55, "H3": -0.04}, "work_function_eV": {"clean": 4.95, "with_it": 5.14}, "d_band_centre_of_the_bonded_atoms_when_clean_eV": -1.48, "largest_move_of_a_slab_atom_Å": 0.67, "wavenumbers_cm-1": "702i 308 335 415 418 438 569 1318 1839", "structure_Å": "C1 0.00 0.00 0.68; C2 0.91 -1.00 0.69; H3 0.39 -2.43 1.46; Si(s) 0.45 -0.47 -1.28; Ni(s) -0.08 1.62 -0.37; Ni(s) -1.81 -0.13 0.08; Ni(s) 2.57 -0.93 -0.40; Ni(s) 0.92 -2.77 0.10"}}, "run_times": ["a search for a fragment's poses with the learned potential PET-MAD (75 atoms): 108 s on 16 vCPUs (AMD EPYC).", "a search for a step's saddles with the learned potential PET-MAD (75 atoms): 636 s on 16 vCPUs (AMD EPYC).", "rev-vdW-DF2 search for a saddle and its ends in our DFT code, with the learned potential PET-MAD choosing the steps (75 atoms): 349 s on 16 vCPUs (AMD EPYC).", "rev-vdW-DF2 relaxation of a slab in our DFT code (72 atoms): 23 s on 16 vCPUs (AMD EPYC).", "rev-vdW-DF2 single point on a slab in our DFT code, with a search for lower electronic states, 3 runs (72 to 75 atoms): 21 to 261 s each on 16 vCPUs (AMD EPYC).", "r²SCAN+rVV10 single point on a slab in our DFT code, with a search for lower electronic states, 2 runs (72 to 75 atoms): 89 to 212 s each on 16 vCPUs (AMD EPYC, Intel Xeon).", "optB88-vdW single point on a slab in our DFT code, with a search for lower electronic states, 2 runs (72 to 75 atoms): 32 to 46 s each on 16 vCPUs (AMD EPYC).", "RPBE single point on a slab in our DFT code, with a search for lower electronic states, 2 runs (72 to 75 atoms): 26 to 35 s each on 16 vCPUs (AMD EPYC).", "searches for saddles and their ends with a learned potential, and not DFT (75 atoms): 19 s on one shared H100.", "rev-vdW-DF2 force constants of an adsorbate by finite differences in our DFT code (75 atoms): 195 s on 16 vCPUs (AMD EPYC)."]}